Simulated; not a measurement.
{"formula": "SrNi2(PO4)2·2H2O", "space_group": "C2/m", "property": "surface energy and band edges", "of": {"face": "(2 0 -1)", "termination": "half a plane of SrNi2, with 2 O at 1.02 Å beneath it as cut"}, "method": {"name": "r²SCAN+U (U = 2.4 eV on Ni) on a slab, with HSE06 for the band edges that are marked so", "program": "dft", "known_error": "Magnets with a gap are untested, and on ten faces of other crystals ionisation energies were on average 0.8 eV too low in r²SCAN and 0.4 eV off in HSE06, and up to 1.7 and 1.1 too low. No slab in those tests had a U."}, "notes": ["The slab was started in the crystal's magnetic order, and no other was tried at the face.", "The band edges are the crystal's own, and leave out the face's states in the gap.", "The moments are sizes, for each element's outermost atoms, however deep those lie. Each is within a sphere whose radius is about 0.4 of its atom's shortest bond, so a change in that bond at the face changes the value by that alone.", "The cut leaves half of one plane on each side, and a face that ends in a whole plane can have very different values.", "The cut breaks 14.5 Ni–O (2.04 to 2.08 Å) and 9.6 Sr–O (2.62 to 2.80 Å) bonds per nm², for the two new faces together.", "With a U, the d or f electrons at a face may have several states, and no other was sought.", "The slab is bare and stoichiometric. A learned potential (PET-OMat) chose its cut and starting positions, from which r²SCAN+U relaxed it, with its middle held. A reconstruction may have been missed.", "The remaining notes are on the crystal's structure and ground state.", "In our tests on oxides of divalent Mn or Ni, the gap in r²SCAN with a U was mostly too narrow, by up to 1.8 eV.", "r²SCAN+U can choose the wrong magnetic order, or give one to a crystal that really has none."], "caution": "Some of these results are doubtful; see the notes after them.", "structure": {"cell": {"a": 8.923, "b": 6.009, "c": 7.401, "beta": 114.22}, "sites": [["Sr", "2a", 0, 0, 0], ["Ni", "4f", 0.25, 0.25, 0.5], ["H", "4i", 0.0753, 0, 0.6351], ["H", "4i", 0.2544, 0, 0.7907], ["P", "4i", 0.4127, 0, 0.2227], ["O", "4i", 0.1852, 0, 0.6393], ["O", "4i", 0.2969, 0, 0.0036], ["O", "4i", 0.2978, 0, 0.3367], ["O", "8j", 0.0203, 0.2879, 0.2747]], "relaxed_in": "r²SCAN+U (U = 2.4 eV on Ni)", "starting_structure": "a measured one from the Crystallography Open Database", "slab": {"atoms": 190, "thickness_A": 21.8, "surface_cell": {"a": 6.01, "b": 13.8, "gamma": 90.0}}}, "values": {"surface_energy_J_per_m2": null, "ionisation_energy_eV": 5.8, "electron_affinity_eV": 1.55, "ionisation_energy_hse06_eV": 6.56, "electron_affinity_hse06_eV": 1.0, "gap_at_face_eV": 3.04, "empty_surface_states_below_conduction_bottom_eV": 1.21, "tensile_surface_stress_averaged_over_directions_N_per_m": -0.1, "outer_atoms_move_out_from_slab_middle_A": {"Ni": {"least": -1.75, "greatest": -1.14}, "Sr": -0.53}, "moment_within_spheres_of_topmost_atoms_μB": {"Ni": 1.66}, "their_moment_within_spheres_in_the_crystal_μB": {"Ni": 1.72}}, "ground_state": {"method": "r²SCAN+U", "program": "dft", "energy_above_hull_meV_per_atom": 0, "magnetic_order": "antiferromagnetic"}, "notes_on_the_results": {"notes": ["Relaxed in a learned potential, the crystal would itself distort in this face's cell. That may have lowered the surface energy by up to 0.09 J/m², so it isn't given as a value. The slab's free planes may have distorted too, so its other values are less sure.", "Relaxing forms new H–O bonds of 0.98 Å.", "It moves H atoms by up to 1.9 Å, so the values are of a face that has rearranged, and may no longer end as it was cut."]}, "run_times": {"this_property": ["The learned potential PET-OMat, first guess at the structure, which DFT may not use (38 atoms): 13 s on 4 vCPUs (AMD EPYC).", "The learned potential PET-OMat, screening and relaxations of candidate slabs, 5 runs: from 13 s (at most 96 atoms) to 18 min (at most 200 atoms, 8 faces) on 16 vCPUs, summing to 37 min.", "r²SCAN+U relaxation in a fixed cell, 6 runs (spin-polarised, cell with vacuum): from 80 s (76 atoms, 6 k-points, 6 steps) to 9.3 min (114 atoms, 6 k-points, 16 steps) on 16 vCPUs, summing to 31 min.", "r²SCAN+U single point, 11 runs (spin-polarised): from 9 s (38 atoms, 48 k-points) to 3.4 min (190 atoms, 8 k-points, cell with vacuum) on 16 vCPUs, summing to 14 min.", "r²SCAN+U single point with band energies, 5 runs (spin-polarised): from 11 s (38 atoms, 20 k-points, bands at 1 k-point) to 6.5 min (190 atoms, 8 k-points, bands at 14 k-points, cell with vacuum) on 16 vCPUs, summing to 16 min.", "HSE06 single point with band energies (38 atoms, 20 k-points, bands at 2 k-points, spin-polarised): 89 s on 16 vCPUs (Intel Xeon).", "HSE06 single point, 2 runs (spin-polarised, cell with vacuum): 5.2 min (76 atoms, 4 k-points) and 6.7 min (114 atoms, 2 k-points) on 16 vCPUs (Intel Xeon).", "Together these used 30 vCPU-hours.", "These runs were for 3 cuts of its faces together."]}}